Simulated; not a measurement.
{"formula": "Li2Te", "space_group": "Fm-3m", "property": "relaxed structure and ground state", "method": {"name": "LAK", "program": "VASP 6.6.1", "in_general": "The crystal is relaxed with density functional theory in VASP, a plane-wave PAW code, using LAK, a meta-GGA functional, with spin. DFT starts from a learned potential's guess (PET-MAD or PET-OMat) where that lies near the starting structure, and from the starting structure too where the guess goes far. A few collinear magnetic orders are tried wherever a moment survives, and the relaxation keeps the starting symmetry unless such an order lowers it. All this is at 0 K, for perfectly ordered crystals, without zero-point energy, spin–orbit coupling, a Hubbard U or long-range dispersion forces. VASP gives the energies, forces and stresses, and our own optimiser moves the atoms and the cell, with the stress corrected for the finite cutoff.", "caveats": ["Spin–orbit coupling, which is left out, may narrow this gap. In our tests on 257 tellurides, pooled over methods from PBE and r²SCAN to hybrids and G₀W₀, it took 0.2 eV off the gap in the median, and up to 0.6."]}, "structure": {"cell": {"a": 6.615}, "sites": [["Li", "8c", 0.25, 0.25, 0.25], ["Te", "4a", 0, 0, 0]], "relaxed_in": "LAK", "starting_structure": "a measured one from the Crystallography Open Database", "before_relaxation": {"space_group": "Fm-3m", "cell": {"a": 6.504}, "sites": [["Li", "8c", 0.25, 0.25, 0.25], ["Te", "4a", 0, 0, 0]]}}, "values": {"volume_Å3_per_atom": 24.13, "density_g_per_cm3": 3.25, "formation_energy_eV_per_atom": -1.1, "band_gap_eV": 3.21, "least_direct_gap_eV": 4.03, "magnetic_order": "none"}, "measured": ["Measured at an unlisted temperature: a = 6.504 Å (Zintl et al., Zeitschrift für Elektrochemie und angewandte physikalische Chemie 40, 588, 1934; COD 1010875). Cells that old were often given in kX units, and so may be 0.2% too short. The relaxed volume is 5.2% larger."], "notes_on_the_results": {"notes": ["Relaxed Li₂Te: space group Fm-3m, 3 atoms in the primitive cell, 24.13 Å³ per atom, 3.25 g/cm³", "Neighbours: Li has 4 Te at 2.86 Å [LiTe₄ tetrahedron]. Te has 8 Li at 2.86 Å [TeLi₈ cube]. The shortest Li–Li distance is 3.31 Å.", "Formation energy: −1.100 eV per atom, from bcc Li (space group Im-3m) and trigonal Te (space group P3_121).", "Magnetism: no moments survive from a start with parallel spins.", "Band gap (LAK): 3.21 eV, indirect, from Γ to X. The least direct gap is 4.03 eV, at Γ. Spin–orbit coupling, which is left out, may narrow this gap. In our tests on 257 tellurides, pooled over methods from PBE and r²SCAN to hybrids and G₀W₀, it took 0.2 eV off the gap in the median, and up to 0.6."]}, "run_times": {"this_calculation": ["VASP, LAK single point, 2 runs (3 atoms): 49 s (7×7×7 k-mesh) and 97 s (4×4×4 k-mesh, spin-polarised, light settings) on 4 vCPUs (AMD EPYC).", "The learned potential PET-OMat, finite-difference Hessian to precondition DFT's relaxation (3 atoms): 8 s on 4 vCPUs (AMD EPYC).", "VASP, LAK relaxation (3 atoms, 4×4×4 k-mesh, 3 steps): 1.7 min on 4 vCPUs (AMD EPYC).", "VASP, LAK single point with band energies (3 atoms, 5×5×5 k-mesh, bands at 65 k-points): 2.3 min on 4 vCPUs (AMD EPYC).", "Together these used 26 vCPU-minutes."]}}